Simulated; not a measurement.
{"material": "amorphous C₇₅H₂₅ at 2.099 g/cm³", "nominal_atomic_percent": {"C": 75.0, "H": 25.0}, "how_its_cells_were_made": "Learned potentials (NEPs) cooled 6 melts of about 120 atoms (starting temperature 4000 K) at 35 K/ps, at the stated density. Of several coolings of each, the amorphous one of lowest energy was annealed by the learned potential PET-MAD. The amorphous ones were 2 from NEP89. VASP, in r²SCAN+rVV10 without spin, then relaxed each glass's atoms at 0 K. Springs hindered gas molecules from forming while it was hot. The density is an input. So fast a quench leaves far more dangling bonds than a real film has, and the composition may really crystallise or unmix.", "cell": "Number 2 of 2. One cell's values scatter about the glass's.", "atoms_in_the_cell": {"C": 90, "H": 30}, "structure": {"method": "A learned potential's quench, last relaxed in r²SCAN+rVV10 by our DFT code.", "cubic_cell_side_angstrom": 9.58, "positions_angstrom": {"C": [[0.1, 7.79, 0.28], [4.54, 0.1, 8.08], [6.53, 1.3, 2.44], [7.25, 4.92, 1.75], [5.71, 5.52, 3.47], [8.86, 8.89, 0.06], [1.59, 5.59, 4.03], [8.78, 0.79, 2.0], [6.24, 9.5, 2.65], [2.26, 6.97, 6.78], [7.35, 6.23, 1.32], [8.23, 3.67, 9.41], [5.06, 7.79, 3.72], [3.66, 4.85, 7.15], [0.62, 5.6, 9.13], [6.76, 7.27, 2.04], [0.54, 0.57, 2.5], [5.23, 7.39, 7.97], [3.71, 0.87, 0.75], [8.99, 2.36, 7.61], [8.54, 8.51, 5.3], [4.15, 2.43, 8.47], [8.15, 9.36, 1.21], [8.17, 4.0, 1.11], [4.89, 5.21, 4.62], [0.08, 6.81, 8.9], [2.31, 1.64, 5.64], [0.8, 6.45, 4.87], [2.52, 3.6, 1.88], [7.16, 6.76, 6.48], [9.01, 0.01, 8.41], [6.68, 4.97, 8.14], [0.96, 2.94, 0.15], [6.51, 4.58, 2.88], [9.1, 6.08, 5.13], [3.52, 4.74, 8.56], [2.77, 8.12, 7.62], [2.05, 1.18, 4.39], [0.9, 1.44, 3.57], [6.3, 7.71, 6.97], [3.87, 7.41, 4.48], [4.3, 0.47, 4.03], [7.9, 4.39, 6.28], [1.74, 9.03, 7.97], [4.08, 8.32, 7.98], [1.15, 5.33, 0.82], [1.27, 8.9, 2.27], [0.23, 3.66, 4.57], [8.7, 4.63, 5.05], [0.2, 8.47, 6.21], [9.52, 3.3, 8.72], [9.54, 2.36, 4.18], [7.43, 9.47, 5.66], [6.93, 2.12, 6.29], [0.51, 4.56, 8.09], [5.5, 0.4, 7.07], [6.42, 9.05, 6.55], [1.32, 7.61, 5.65], [0.44, 9.06, 7.45], [4.33, 2.01, 1.55], [2.21, 6.34, 2.94], [7.05, 8.66, 1.9], [5.84, 6.86, 3.06], [8.4, 1.21, 8.31], [8.25, 1.77, 4.18], [5.7, 1.75, 6.81], [1.44, 3.92, 0.98], [0.92, 7.73, 1.44], [7.9, 1.45, 2.88], [4.0, 6.14, 5.17], [2.44, 8.76, 3.02], [4.11, 1.1, 8.92], [1.38, 4.25, 3.98], [4.75, 2.68, 7.25], [7.11, 3.61, 8.4], [5.8, 2.1, 1.67], [3.75, 3.55, 9.22], [8.22, 7.08, 5.61], [5.01, 4.0, 5.26], [3.8, 3.37, 1.14], [3.3, 5.96, 6.35], [7.75, 3.15, 7.05], [7.17, 5.4, 6.93], [5.23, 9.11, 3.49], [4.47, 3.85, 6.53], [2.87, 7.48, 3.35], [1.46, 6.42, 1.71], [2.99, 0.26, 3.81], [7.53, 1.27, 5.35], [2.44, 3.59, 3.2]], "H": [[1.92, 0.12, 8.8], [6.19, 5.54, 8.89], [8.88, 8.62, 4.26], [6.35, 2.96, 8.8], [2.64, 0.88, 0.92], [6.25, 3.0, 1.3], [1.89, 8.32, 5.07], [5.58, 3.2, 4.83], [1.22, 1.91, 0.33], [5.68, 7.48, 8.97], [6.52, 3.57, 3.23], [3.14, 1.22, 6.18], [0.13, 2.07, 6.86], [7.65, 1.42, 9.06], [3.32, 3.32, 3.77], [9.49, 4.95, 7.28], [4.92, 6.37, 7.86], [1.74, 2.42, 6.12], [4.07, 9.47, 1.09], [1.57, 6.42, 7.4], [3.69, 8.2, 5.21], [7.95, 6.44, 0.47], [9.0, 3.73, 1.75], [3.22, 5.62, 9.13], [4.5, 4.13, 1.51], [1.48, 4.28, 7.66], [3.98, 1.88, 2.56], [9.07, 6.98, 8.01], [7.96, 4.57, 4.22], [4.64, 1.39, 4.48]]}}, "density": {"method": "It's an input.", "g_per_cm3": 2.1}, "pressure": {"method": "The static pressure at that density, in r²SCAN+rVV10 by our DFT code.", "known_error": "It was within 1.5 GPa of VASP's in 19 films. It depends on the quench, and isn't a prediction of a deposited film's stress.", "gpa": 9.9}, "thermal_conductivity": {"method": "Calculated by the harmonic theory of Allen and Feldman, in r²SCAN+rVV10 without spin, by our plane-wave PAW DFT code. That relaxed the cell's atoms again at its volume, to 0.003 eV/Å, and found its force constants by perturbation theory, at 500 eV and the k-point (¼, ¼, ¼). They were interpolated to 4×4×4 wavevectors. The long-ranged forces of the Born charges are left out in this cell, where the filled and empty levels at that k-point, which may be a defect's, lie within 0.5 eV, and the levels there are smeared by 0.05 eV. A mode's diffusivity sums its couplings to the others by the heat flux, and we gave that sum's delta function a Gaussian's standard deviation of 2.7 meV, which is four spacings of the lower half of the modes. The modes have Bose–Einstein statistics, and the structure is frozen at every temperature. Anharmonicity, the long free paths of sound waves, any electrons' heat and a film's interfaces are left out.", "known_error": "It failed its check, and can read far too low. For 17 films of silicon nitride, silicon and carbon at room temperature, it gave a median 0.7 of the measured value, and 0.4 to 1.0 for eight in ten. It told them apart no better than one constant does. Hydrogenated silicon came out at a third of the measured value, and a bulk diamond-like carbon at under a tenth. Three carbon films read 0.8 to 1.5 at room temperature, and 0.4 to 0.9 at 100 K.", "cautions": ["Some of these results are doubtful; see the notes after them."], "at_300_k_w_per_m_k": 1.34, "along_x_y_and_z_at_300_k_w_per_m_k": [1.3, 1.65, 1.07], "by_temperature_w_per_m_k": {"100 K": 0.393, "150 K": 0.665, "200 K": 0.921, "250 K": 1.15, "300 K": 1.34, "400 K": 1.63, "500 K": 1.83, "600 K": 1.97}, "notes_on_the_results": {"cautions": ["In this cell, halving or doubling the Gaussian changes the value at 100 K by 11%."]}}, "notes_on_the_results": {"remarks": ["4 of the 6 melts ended with crystallites or stacked layers, and are left out."]}, "run_times": ["r²SCAN+rVV10 relaxation, perturbation theory and Allen–Feldman sums in our DFT code (120 atoms): 407 s on 16 vCPUs (AMD EPYC)."]}